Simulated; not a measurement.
{"formula": "GaAl(BO3)2", "space_group": "R-3", "property": "dielectric response", "method": {"name": "r²SCAN perturbation theory, at 0 K", "program": "dft", "known_error": "In our tests against measurements, in r²SCAN, electronic permittivities of main-group and closed-shell compounds were typically 4% too high (65 crystals), and static ones under 20 were 4% off (85, mostly measured at room temperature)."}, "notes": ["The indices and the reflectance, at normal incidence, hold well below the gap and above the vibrations, and the polarisability is by Clausius and Mossotti's relation. A single permittivity is a mean over directions, and the single index and the reflectance follow from the mean electronic permittivity. The principal indices are listed lowest first, and the birefringence is their spread.", "Tensors have x along a and y in the plane of a and b, and a Born tensor is that of the atom at its site's listed position, with a row for each direction of the field.", "The listed frequencies are harmonic, at Γ and transverse, with each degenerate set given once. Stability away from Γ wasn't calculated.", "The remaining notes are on the crystal's structure and ground state.", "The gap in r²SCAN is typically 20 to 30% too narrow, by our tests."], "structure": {"cell": {"a": 4.519, "c": 13.97}, "sites": [["Ga", "3a", 0, 0, 0], ["Al", "3b", 0, 0, 0.5], ["B", "6c", 0, 0, 0.2482], ["O", "18f", 0.0094, 0.3092, 0.2482]], "relaxed_in": "r²SCAN", "starting_structure": "a calculated one from the Alexandria database"}, "values": {"static_permittivity": 9.01, "electronic_permittivity": 3.25, "ionic_permittivity": 5.76, "refractive_index": 1.8, "principal_refractive_indices": [1.746, 1.83, 1.83], "birefringence": 0.084, "reflectance_below_the_gap": 0.082, "electronic_polarisability_Å3_per_formula_unit": 8.42, "static_permittivity_tensor": [[8.99, 0, 0], [0, 8.99, 0], [0, 0, 9.05]], "electronic_permittivity_tensor": [[3.35, 0, 0], [0, 3.35, 0], [0, 0, 3.05]], "born_charges_e": [{"site": "Ga", "mean": 3.37, "tensor": [[3.42, 0.23, 0], [-0.23, 3.42, 0], [0, 0, 3.28]]}, {"site": "Al", "mean": 3.24, "tensor": [[3.24, -0.09, 0], [0.09, 3.24, 0], [0, 0, 3.26]]}, {"site": "B", "mean": 2.28, "tensor": [[2.81, -0.17, 0], [0.17, 2.81, 0], [0, 0, 1.2]]}, {"site": "O", "mean": -1.86, "tensor": [[-1.86, 0.38, 0.31], [0.32, -2.24, 0.14], [0.23, 0.13, -1.49]]}], "infrared_active_frequencies_cm-1": [257, 265, 336, 432, 453, 485, 704, 712, 960, 1255], "permittivity_that_each_adds": [1.23, 1.36, 0.08, 0.15, 1.71, 0.13, 0.36, 0.12, 0.0, 0.61], "other_optical_frequencies_cm-1": [307, 424, 428, 530, 680, 757, 939, 1260], "highest_polar_longitudinal_frequency_cm-1": 1437}, "ground_state": {"method": "r²SCAN", "program": "dft", "energy_above_hull_meV_per_atom": 0, "magnetic_order": "none"}, "notes_on_the_results": {"notes": ["Of the 5.76 that the ions add to the mean permittivity, 1.71 comes from the vibration at 453 cm⁻¹ (kinetic energy 67% Al and 28% O), 1.36 from that at 265 cm⁻¹ (54% Ga and 40% O) and 1.23 from that at 257 cm⁻¹ (59% Ga and 30% O). The polar vibrations' mean frequency, weighted by what each adds and taken over inverse squares, is 340 cm⁻¹.", "The lowest optical vibration's kinetic energy is 59% Ga and 30% O, and the highest one's 76% B and 24% O.", "The structure's symmetry forbids piezoelectricity."]}, "run_times": {"this_property": ["r²SCAN DFPT Γ-point phonons, permittivity and Born charges with their ground state (10 atoms, 100 k-points, further k-points of its own for the field's response): 11 s on 16 vCPUs (AMD EPYC)."]}}